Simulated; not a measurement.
{"material": "Hf₅Ge₃ on CdSe(000-1)", "family": "metallic compounds on III–V and II–VI semiconductors", "design": {"semiconductor": "CdSe", "face": "(000-1)", "contact": "Hf5Ge3"}, "name": "Hf₅Ge₃ on CdSe(000-1)", "semiconductor": "CdSe", "semiconductor_face": "(000-1)", "contact": "Hf5Ge3", "contact_structure": "Mn₅Si₃ type", "contact_space_group": "P6_3/mcm", "spin": "none, so any magnetic order is left out", "terminating_element": null, "segregated_element": null, "method": "Periodic cells of alternating semiconductor and contact, each with two interfaces and its own orientation of the contact, which takes the strain. The learned potential PET-MAD chose each cell's endings and arrangement. Our DFT code then relaxed all but the semiconductor's middle in r²SCAN (PAW, 480 eV). A barrier joins r²SCAN's Fermi level to the bulk's HSE06 band edges through the electrostatic potential in that middle, with spin–orbit coupling in the valence edge. It is the named face's, and the interface energy is the mean of that face's and the opposite one's. The interface energy is against the bulk semiconductor and the strained contact, whose strain energy is the learned potential's, at the chemical potentials given, and against the pure element for any added atoms. A relaxation has settled once its forces are under 0.12 eV/Å and the next step promises under 0.03 eV, or once they are under 0.35 eV/Å and two steps have gained under 0.03 eV.", "check_against_measurements": {"summary": "This method failed its comparison with measurements on such contacts. Against 47 published barriers of cleanly laid contacts on III–V crystals, nearly all pure metals and two on an antimony-covered face, it was 0.30 eV off (root mean square), and 0.19 eV too low on average. The difference between two contacts on one crystal was 0.22 eV off, which is worse than the 0.17 eV of predicting none, though the difference between two semiconductors under one metal did beat that. These compounds, the ordered alloys and interface energies are unchecked. So these values are this method's, and aren't known to be a real contact's.", "properties": {}}, "notes": ["a negative interface energy may mean that the two crystals gain by reacting, or may come from a free chemical potential's being put in the middle of its range. The barrier is that of the arrangements found, and another search could give a different one", "on this polar face the barrier is rough, as the potential's slope in the semiconductor's middle is followed in a straight line to the face", "every interface is clean and at 0 K; the search lets the outer 3 to 4 Å of each crystal mix, which for a reactive metal can take up most or all of the contact, as that may be only 11 Å thick", "the search is short and can miss the lowest arrangement, and the barriers have no image lowering or band bending", "the k-mesh is shifted to leave out the zone's centre, so states at a band's very edge aren't sampled; a negative barrier means that the Fermi level lies in the band, and its size is rough", "VASP supplied the band edges' small steps from the k-mesh to the true extrema, and the spin–orbit shift", "the search could add or remove outer atoms, so the element that meets the contact needn't be the one that usually ends this face", "the comparison with measurements above has no II–VI crystal; in a separate one, electron barriers on ZnS, ZnTe and CdTe were nearly 0.4 eV too low"], "caution": "Some of these results are doubtful; see the notes after them.", "electron_barrier_eV": -0.42, "hole_barrier_eV": 1.83, "hse06_band_gap_eV": 1.41, "interface_energy_J_per_m2": -0.33, "values_are": "means over the cells", "cells_without_a_result": 0, "barrier_standard_error_eV": 0.14, "barrier_standard_error_is": "from the 0.14 eV by which such a contact's cells usually scatter", "chemical_potentials_against_the_elements_eV": {"Cd": -0.76, "Se": -0.76, "Hf": -0.59, "Ge": -0.98}, "cells": [{"contact_face": "(0001)", "contact_strains_percent": [-5.4, -5.4], "area_angstrom2": 49.1, "formula": "Cd21Ge15Hf27Se26", "electron_barrier_eV": -0.42, "hole_barrier_eV": 1.83, "interface_energy_J_per_m2": -0.33, "rough_electron_barrier_at_the_opposite_face_eV": -0.31, "k_mesh": [4, 4, 1], "largest_force_eV_per_angstrom": 0.063, "relaxation_settled": true, "thickest_mixed_layer_angstrom": 0.0, "contact_atoms": 42, "contact_atoms_over_3.6_angstrom_from_the_semiconductors": 27, "structure_from_the_learned_potential": {"lattice_angstrom": [[6.519, 3.764, 0.0], [-6.519, 3.764, 0.0], [4.379, -1.056, 43.105]], "species": ["Hf", "Hf", "Ge", "Ge", "Ge", "Hf", "Hf", "Hf", "Hf", "Hf", "Se", "Se", "Se", "Se", "Cd", "Cd", "Cd", "Se", "Se", "Se", "Cd", "Cd", "Cd", "Se", "Se", "Se", "Cd", "Cd", "Cd", "Se", "Se", "Se", "Cd", "Cd", "Cd", "Se", "Se", "Se", "Cd", "Cd", "Cd", "Se", "Se", "Se", "Cd", "Cd", "Cd", "Se", "Se", "Se", "Cd", "Cd", "Cd", "Se", "Se", "Se", "Se", "Hf", "Hf", "Hf", "Hf", "Ge", "Ge", "Ge", "Hf", "Hf", "Hf", "Ge", "Hf", "Hf", "Hf", "Ge", "Ge", "Hf", "Hf", "Ge", "Hf", "Ge", "Hf", "Ge", "Hf", "Hf", "Hf", "Ge", "Hf", "Hf", "Hf", "Ge", "Ge"], "cartesian_positions_angstrom": [[2.163, 6.307, -16.124], [-0.006, 2.552, -16.122], [1.777, 1.064, -14.815], [0.386, 4.828, -14.807], [-2.178, 1.738, -14.82], [-2.18, 4.424, -14.654], [5.971, 3.487, -14.647], [2.711, 3.485, -14.652], [2.169, 6.304, -13.109], [-0.006, 2.547, -13.107], [-2.179, 6.308, -12.884], [-2.178, 3.216, -11.895], [1.666, 4.087, -11.888], [0.503, 0.327, -11.896], [-2.168, 3.807, -9.242], [6.49, 3.752, -9.254], [2.212, 3.749, -9.252], [2.166, 1.255, -8.451], [-2.169, 1.272, -8.452], [0.015, 5.021, -8.452], [2.173, 1.255, -5.757], [-2.173, 1.255, -5.757], [0.0, 5.018, -5.757], [-2.173, 3.764, -4.877], [0.0, 0.0, -4.877], [2.173, 3.764, -4.877], [-2.173, 3.764, -2.212], [0.0, 0.0, -2.212], [2.173, 3.764, -2.212], [2.173, 1.255, -1.332], [-2.173, 1.255, -1.332], [0.0, 5.018, -1.332], [2.173, 1.255, 1.332], [-2.173, 1.255, 1.332], [0.0, 5.018, 1.332], [-2.173, 3.764, 2.212], [0.0, 0.0, 2.212], [2.173, 3.764, 2.212], [-2.173, 3.764, 4.877], [0.0, 0.0, 4.877], [2.173, 3.764, 4.877], [2.173, 1.255, 5.757], [-2.173, 1.255, 5.757], [0.0, 5.018, 5.757], [2.173, 1.167, 8.4], [-2.209, 1.311, 8.39], [0.033, 5.07, 8.39], [2.173, 3.72, 9.196], [-2.136, 3.787, 9.388], [6.48, 3.787, 9.381], [-2.924, 3.164, 11.832], [0.752, 6.932, 11.821], [2.163, 4.441, 11.749], [2.147, 2.019, 12.949], [-1.601, 3.685, 14.092], [5.95, 3.663, 14.093], [2.185, 4.986, 14.877], [0.446, 2.223, 15.061], [-2.654, 6.012, 15.035], [-2.704, 2.646, 16.477], [0.549, 6.39, 16.485], [-4.342, 4.72, 16.673], [-0.387, 3.955, 17.08], [4.756, 3.967, 17.055], [2.185, 3.714, 17.322], [0.067, 1.603, 18.239], [-2.22, 5.374, 18.223], [-0.391, 6.816, 19.748], [0.608, 4.4, 19.897], [-4.331, 3.293, 19.232], [3.765, 4.402, 19.905], [2.187, 2.264, 19.823], [-1.756, 3.056, 19.763], [0.003, 1.519, 21.197], [-2.145, 5.293, 21.195], [-0.397, 3.78, 22.661], [0.609, 6.202, 22.6], [-4.328, 4.516, 22.694], [2.191, 3.436, 22.73], [4.778, 3.78, 22.675], [-2.75, 2.436, 22.621], [-2.146, 5.264, 24.095], [0.013, 1.508, 24.094], [-0.384, 6.749, 25.51], [0.597, 4.334, 25.547], [-4.323, 3.334, 25.514], [3.79, 4.333, 25.574], [2.195, 2.271, 25.525], [-1.745, 2.984, 25.526]]}, "structure_relaxed_in_r2scan": {"lattice_angstrom": [[6.519, 3.764, 0.0], [-6.519, 3.764, 0.0], [4.365, -1.091, 43.102]], "species": ["Hf", "Hf", "Ge", "Ge", "Ge", "Hf", "Hf", "Hf", "Hf", "Hf", "Se", "Se", "Se", "Se", "Cd", "Cd", "Cd", "Se", "Se", "Se", "Cd", "Cd", "Cd", "Se", "Se", "Se", "Cd", "Cd", "Cd", "Se", "Se", "Se", "Cd", "Cd", "Cd", "Se", "Se", "Se", "Cd", "Cd", "Cd", "Se", "Se", "Se", "Cd", "Cd", "Cd", "Se", "Se", "Se", "Cd", "Cd", "Cd", "Se", "Se", "Se", "Se", "Hf", "Hf", "Hf", "Hf", "Ge", "Ge", "Ge", "Hf", "Hf", "Hf", "Ge", "Hf", "Hf", "Hf", "Ge", "Ge", "Hf", "Hf", "Ge", "Hf", "Ge", "Hf", "Ge", "Hf", "Hf", "Hf", "Ge", "Hf", "Hf", "Hf", "Ge", "Ge"], "cartesian_positions_angstrom": [[2.148, 6.295, -16.105], [0.017, 2.533, -16.105], [1.77, 1.04, -14.788], [0.395, 4.804, -14.785], [-2.177, 1.731, -14.82], [-2.177, 4.439, -14.617], [5.937, 3.444, -14.619], [2.749, 3.443, -14.619], [2.199, 6.294, -13.135], [-0.033, 2.53, -13.135], [-2.177, 6.284, -12.807], [-2.176, 3.24, -11.842], [1.68, 4.051, -11.888], [0.487, 0.287, -11.888], [-2.173, 3.842, -9.247], [6.462, 3.739, -9.293], [2.231, 3.739, -9.294], [2.141, 1.256, -8.418], [-2.173, 1.285, -8.419], [0.032, 5.019, -8.418], [2.173, 1.255, -5.757], [-2.173, 1.255, -5.757], [0.0, 5.018, -5.757], [-2.173, 3.764, -4.877], [0.0, 0.0, -4.877], [2.173, 3.764, -4.877], [-2.173, 3.764, -2.212], [0.0, 0.0, -2.212], [2.173, 3.764, -2.212], [2.173, 1.255, -1.332], [-2.173, 1.255, -1.332], [0.0, 5.018, -1.332], [2.173, 1.255, 1.332], [-2.173, 1.255, 1.332], [0.0, 5.018, 1.332], [-2.173, 3.764, 2.212], [0.0, 0.0, 2.212], [2.173, 3.764, 2.212], [-2.173, 3.764, 4.877], [0.0, 0.0, 4.877], [2.173, 3.764, 4.877], [2.173, 1.255, 5.757], [-2.173, 1.255, 5.757], [0.0, 5.018, 5.757], [2.173, 1.231, 8.42], [-2.208, 1.332, 8.411], [0.035, 5.096, 8.411], [2.173, 3.768, 9.214], [-2.14, 3.818, 9.363], [6.487, 3.818, 9.364], [-2.929, 3.319, 11.868], [0.766, 7.086, 11.866], [2.176, 4.553, 11.822], [2.18, 2.064, 12.861], [-1.587, 3.686, 14.098], [5.952, 3.685, 14.102], [2.184, 4.822, 14.813], [0.512, 2.266, 15.046], [-2.668, 6.031, 15.043], [-2.727, 2.639, 16.442], [0.577, 6.402, 16.445], [-4.335, 4.731, 16.66], [-0.402, 3.967, 17.088], [4.771, 3.968, 17.087], [2.185, 3.759, 17.379], [0.1, 1.606, 18.227], [-2.249, 5.37, 18.226], [-0.391, 6.802, 19.747], [0.593, 4.397, 19.96], [-4.334, 3.253, 19.167], [3.777, 4.397, 19.962], [2.185, 2.265, 19.903], [-1.757, 3.038, 19.749], [-0.018, 1.502, 21.22], [-2.129, 5.268, 21.22], [-0.394, 3.743, 22.703], [0.586, 6.158, 22.754], [-4.333, 4.448, 22.616], [2.186, 3.391, 22.772], [4.766, 3.743, 22.706], [-2.733, 2.394, 22.759], [-2.184, 5.216, 24.114], [0.039, 1.454, 24.114], [-0.38, 6.693, 25.502], [0.562, 4.272, 25.574], [-4.332, 3.271, 25.587], [3.813, 4.271, 25.578], [2.187, 2.233, 25.574], [-1.764, 2.929, 25.507]]}}], "notes_on_the_results": {"notes": ["in cell 1 the two interfaces together are rich in the semiconductor's anions, as the search could choose among a face's endings and add atoms; a real contact with fewer to draw on could have another barrier", "the chemical potentials given are in the middle of the range that the two crystals allow; the search could add or remove atoms at those, as if from a reservoir, and the interface energy includes what that gained; had the two crystals been their only source, with pure elements left over, the same cells would give about 0.5 J/m², or less if those elements reacted in turn", "at electron barriers under 0.16 eV the Fermi level is inside r²SCAN's own conduction band, whose electrons may hold the barrier up", "the calculated gap is 0.2 to 0.4 eV narrower than the measured one"]}, "run_times": ["structure search with the learned potential PET-MAD (89 atoms): 583 s on 16 vCPUs (AMD EPYC).", "r²SCAN relaxation in our DFT code (89 atoms): 365 s on 16 vCPUs (Intel Xeon).", "r²SCAN single point in our DFT code (89 atoms): 500 s on 16 vCPUs (AMD EPYC)."]}